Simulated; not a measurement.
{"formula": "LiCdBO3", "space_group": "P-1", "property": "large polarons", "method": {"name": "r²SCAN, by Fröhlich's model and Feynman's solution of it, from the band masses, the Born charges and the vibrations at Γ", "program": "dft", "known_error": "In our tests on six simple semiconductors and halides, the electrons' coupling lay within 20% of the value that follows from measurements in five (listed by Devreese, arXiv:cond-mat/0004497) and was half of it in CuCl (whose measured phonon we took from memory), and holes, edges of d or f bands and compounds of Pb, Bi or Po weren't tested."}, "notes": ["Masses are in electron masses, at the polar phonons' energy from each band edge, and α is the Fröhlich coupling. The model leaves out short-range forces, which can trap a carrier whatever its α.", "Here k is in the reciprocal vectors of the cell that is given.", "The remaining notes are on the crystal's structure and ground state.", "The gap in r²SCAN is typically 20 to 30% too narrow, by our tests."], "caution": "Some of these results are doubtful; see the notes after them.", "structure": {"cell": {"a": 5.2, "b": 5.248, "c": 6.106, "alpha": 89.5, "beta": 67.56, "gamma": 60.96}, "sites": [["Li", "2i", 0.0657, 0.3651, 0.1654], ["Cd", "2i", 0.3437, 0.7411, 0.2656], ["B", "2i", 0.3016, 0.933, 0.7675], ["O", "2i", 0.1303, 0.8558, 0.6821], ["O", "2i", 0.2234, 0.224, 0.8038], ["O", "2i", 0.4589, 0.2839, 0.1762]], "relaxed_in": "r²SCAN", "starting_structure": "a measured one from the Crystallography Open Database"}, "values": {"electron_frohlich_coupling": 2.01, "electron_polaron_binding_meV": 130, "electron_polaron_mass_m_e": 0.71, "hole_frohlich_coupling": null, "hole_polaron_binding_meV": null, "hole_polaron_mass_m_e": null, "mean_longitudinal_polar_phonon_meV": 63}, "ground_state": {"method": "r²SCAN", "program": "dft", "energy_above_hull_meV_per_atom": 0, "magnetic_order": "none"}, "notes_on_the_results": {"notes": ["ε∞ is 3.12 and ε₀ is 7.49, and 1/ε∞ − 1/ε₀, as a mean over directions, is 0.186. The longitudinal polar modes that screen most lie between 26 and 166 meV. One mean stands for them only roughly.", "Electrons, at Γ: the conductivity mass is 0.48, and α uses ⟨√m⟩² = 0.48. Summed over the polar modes, α is 2.01, and with a mean phonon of 63 meV the length √(ħ/2mω) is 11.2 Å. The polaron is bound by 130 meV, and its mass is 0.71.", "Holes, at the zone-boundary point k = (0, 0.5, −0.5): the conductivity mass is 3.2, and α uses ⟨√m⟩² = 3.8. Summed over the polar modes, α is 5.80, and with a mean phonon of 61 meV the length √(ħ/2mω) is 4.1 Å. The polaron is bound by 392 meV, and its mass is 42. With the band's anisotropy, the coupling is taken to add to the polaron's mass as α = 6.88 would in a round band. By direction and band, the masses run from about 1.9 to 14 or more, so one mass stands for them only roughly. The polaron's binding and mass are unsure, since so strongly coupled a carrier may well trap itself and hop, which a large polaron's model doesn't describe. None of these numbers for the holes counts as a value, since in r²SCAN another valley at the zone-boundary point k = (0.5, 0.5, 0.5), or a flat stretch of the band, lies within 0.05 eV of their edge, and the model leaves that out."]}, "run_times": {"this_property": ["r²SCAN DFPT Γ-point phonons, permittivity and Born charges with their ground state (12 atoms, 80 k-points, further k-points of its own for the field's response): 20 s on 16 vCPUs (AMD EPYC).", "r²SCAN single point with band energies, 2 runs (12 atoms, 80 k-points, bands at 189 k-points): 8 s each on 16 vCPUs (Intel Xeon).", "r²SCAN single point with band energies, 3 runs (12 atoms, 80 k-points): from 8 s (bands at 22 k-points) to 10 s (bands at 37 k-points) on 4 vCPUs (AMD EPYC), summing to 26 s.", "Together these used 11 vCPU-minutes."]}}